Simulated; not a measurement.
{"formula": "LuTa3O9", "space_group": "P2_1/m", "property": "large polarons", "method": {"name": "r²SCAN, by Fröhlich's model and Feynman's solution of it, from the band masses, the Born charges and the vibrations at Γ", "program": "dft", "known_error": "In our tests on six simple semiconductors and halides, the electrons' coupling lay within 20% of the value that follows from measurements in five (listed by Devreese, arXiv:cond-mat/0004497) and was half of it in CuCl (whose measured phonon we took from memory), and holes, edges of d or f bands and compounds of Pb, Bi or Po weren't tested."}, "notes": ["The values leave out spin–orbit coupling.", "The remaining notes are on the crystal's structure and ground state.", "In a wide-gap oxide of Ti, V, Nb, Ta, Mo or W, the gap in r²SCAN is typically 0 to 15% below the measured edge of absorption, by our tests."], "caution": "The crystal's structure or ground state is in some doubt; see the notes after the results.", "values": {"electron_frohlich_coupling": null, "electron_polaron_binding_meV": null, "electron_polaron_mass_m_e": null, "hole_frohlich_coupling": null, "hole_polaron_binding_meV": null, "hole_polaron_mass_m_e": null, "mean_longitudinal_polar_phonon_meV": null}, "structure": {"cell": {"a": 5.192, "b": 7.406, "c": 8.219, "beta": 92.52}, "sites": [["Lu", "2e", 0.0325, 0.25, 0.4344], ["Ta", "2a", 0, 0, 0], ["Ta", "4f", 0.4715, 0.0079, 0.6968], ["O", "2e", 0.1049, 0.25, 0.9771], ["O", "2e", 0.3269, 0.25, 0.651], ["O", "2e", 0.4158, 0.25, 0.313], ["O", "4f", 0.1443, 0.5673, 0.7829], ["O", "4f", 0.2557, 0.5461, 0.4669], ["O", "4f", 0.3292, 0.5588, 0.1187]], "relaxed_in": "r²SCAN", "starting_structure": "a calculated one from the Materials Project"}, "ground_state": {"method": "r²SCAN", "program": "dft", "energy_above_hull_meV_per_atom": 5, "magnetic_order": "none"}, "notes_on_the_results": {"notes": ["A vibration at Γ is imaginary, at 28i cm⁻¹, so the crystal would distort. That vibration's kinetic energy is 93% Ta. The model can't be solved with that vibration. ε∞, which doesn't depend on the vibrations, is 4.91.", "The remaining notes are on the crystal's structure and ground state.", "Learned potentials relaxed some other structures of this formula and put them higher, and DFT didn't calculate them, so one may still be lower."]}, "run_times": {"this_property": ["r²SCAN DFPT Γ-point phonons, permittivity and Born charges with their ground state (26 atoms, 36 k-points, further k-points of its own for the field's response): 1.8 min on 16 vCPUs (AMD EPYC).", "r²SCAN DFPT Γ-point phonons with their ground state (26 atoms, 112 k-points): 3.0 min on 16 vCPUs (AMD EPYC).", "r²SCAN single point with band energies, 7 runs (26 atoms, 36 k-points): from 8 s (bands at 25 k-points) to 19 s (bands at 105 k-points) on 16 vCPUs (AMD EPYC), summing to 98 s.", "r²SCAN single point with band energies (26 atoms, 36 k-points, bands at 6 k-points): 29 s on 4 vCPUs (Intel Xeon).", "Together these used 1.7 vCPU-hours."]}}